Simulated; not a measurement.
{"formula": "Cs5BiO", "space_group": "Immm", "property": "band gap", "method": {"name": "HSE06, without phonons or spin–orbit coupling, but for the values that name the coupling", "program": "dft", "known_error": "In our tests on 56 compounds of Tl, Pb or Bi, HSE06 without spin–orbit coupling missed the measured gap by 0.5 eV on average, and was usually too wide."}, "notes": ["The change that spin–orbit coupling makes to the gap is from HSE06 made self-consistent with it.", "The gap with the coupling is the one to compare with measurement.", "In our tests on 16 gaps under 4 eV, HSE06 with the coupling was 0.2 eV narrower than measured on average, and it can be 1 eV narrower in an ionic crystal.", "Coordinates of k are in the reciprocal axes of the conventional cell.", "The remaining notes are on the crystal's structure and ground state.", "The ground state's two gaps alone don't show whether spin–orbit coupling has inverted the bands."], "caution": "Some of these results are doubtful; see the notes after them.", "structure": {"cell": {"a": 6.32, "b": 8.106, "c": 11.704}, "sites": [["Cs", "2a", 0, 0, 0], ["Cs", "8l", 0, 0.2506, 0.345], ["Bi", "2d", 0.5, 0, 0.5], ["O", "2b", 0, 0.5, 0.5]], "relaxed_in": "r²SCAN+rVV10", "starting_structure": "a calculated one from the Alexandria database"}, "values": {"band_gap_eV": 0.68, "gap_type": "indirect, but nearly direct", "valence_top_at": "zone-boundary point k = (0.5, 0, 0.5)", "conduction_bottom_at": "Γ", "least_direct_gap_eV": 0.7, "least_direct_gap_at": "Γ", "band_gap_with_spin_orbit_eV": 0.37, "gap_type_with_spin_orbit": "indirect", "least_direct_gap_with_spin_orbit_eV": 0.42}, "ground_state": {"method": "r²SCAN+rVV10", "program": "dft", "energy_above_hull_meV_per_atom": 6, "band_gap_eV": 0.46, "band_gap_with_spin_orbit_eV": 0.21, "magnetic_order": "none"}, "notes_on_the_results": {"notes": ["In so narrow a gap the coupling may have inverted the bands, which this calculation doesn't check.", "The remaining notes are on the crystal's structure and ground state.", "The crystal's strongest bonds, judged by their lengths, formed layers before its relaxation, and now form a three-dimensional network."]}, "run_times": {"this_property": ["HSE06 single point with band energies, 2 runs (7 atoms, bands at 6 k-points): 7 s (3×3×3 k-mesh) and 15 s (75 k-points) on 16 vCPUs (Intel Xeon 6975P-C).", "HSE06 single point (7 atoms, 32 k-points): 7 s on 16 vCPUs (AMD EPYC).", "HSE06+SOC single point (7 atoms, 32 k-points): 74 s on 16 vCPUs (Intel Xeon Platinum 8259CL).", "HSE06+SOC single point with band energies (7 atoms, 32 k-points, bands at 5 k-points): 71 s on 16 vCPUs (AMD EPYC).", "Together these used 46 vCPU-minutes."]}}